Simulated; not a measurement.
{"material": "amorphous SiO₂/largely crystalline HfO₂ with an oxide layer of 75% Sr and 25% Al", "family": "dipole layers between amorphous silica and largely crystalline hafnia", "design": {"dopant": "Al", "codopant": "Sr", "share": 75}, "added_cations_1e14_per_cm2": {"Al": 1.81, "Sr": 5.44}, "method": "Learned potentials made this structure. NEP89 quenched the two films, and PET-MAD relaxed them, and then, with every mass set to 25 u, melted the middle of the stack at 5000 K, held it at 3200 K for 4.5 ps, cooled it to 1400 K in 9 ps and then to 100 K, and relaxed it. r²SCAN at 500 eV (PAW, Γ point, dipole correction) then relaxed it for up to 12 steps, towards 0.12 eV/Å. Atoms tagged 0 stayed where the potentials put them, and those tagged 2 moved as one body. The undoped stacks' and crystalline oxides' values were calculated beforehand in the DFT code, with the same PAW files. A threshold shift is the vacuum step of a blank, which is the same stack with a layer of HfO₂, less this stack's.", "check_against_measurements": "This method missed its check: for six elements, differences between mean shifts were 0.32 V off, where 0.25 was allowed and predicting no change gives 0.44. That supports a large change's direction, and not its size. The other quantities are unchecked. Measured with Al alone, in other stacks: +40 mV for each 10¹⁴/cm² (Suarez-Segovia et al., IEEE Electron Device Letters), and +0.12 V for 0.56 nm of its oxide (Zheng et al., IEEE Transactions on Electron Devices, 2022). Measured with Sr alone, in other stacks: the most negative of five caps of unknown dose (Kirsch et al., Applied Physics Letters, 2008), whose shifts were 0.25 to 0.6 V in size (Sivasubramani et al., VLSI Symposium 2007).", "limits": "There is no silicon channel, gate metal or fixed charge, and the layer was put at the interface by hand. The potentials have no explicit long-range electrostatics. PET-MAD's energies favour large dipoles more than r²SCAN's do, so it probably exaggerates differences between layers. The slab's free faces can set its gap. The melt's height is fixed by an assumed volume for each oxide, which the added thickness mostly repeats.", "note": "This is one small glass. Its step scatters from glass to glass by 0.6 to 1.2 V, depending on the layer, so only the mean of many is a prediction. A state's shares are as the DFT code divides it among the atoms, and another division would give other shares.", "zero_of_the_shifts": "The blank only adds HfO₂ to HfO₂, which should shift nothing, yet its vacuum step lies 0.26 ± 0.05 V from that of the stack with no layer, for an unknown cause. So the zero of these shifts is unsure by about that much, and those from the blank were mostly more negative than the measured ones.", "threshold_shift_of_all_cells_V": {"mean": -0.864, "standard_error": 0.083, "cells": 128, "mean_from_the_stack_with_no_layer": -0.599}, "r2SCAN": {"vacuum_step_hafnia_less_silica_eV": -1.236, "slab_gap_eV": 3.526, "highest_filled_state_shares": {"Si": 0.04, "O": 0.94, "Hf": 0.0, "Sr": 0.02, "Al": 0.0}, "lowest_empty_state_shares": {"Si": 0.0, "O": 0.4, "Hf": 0.6, "Sr": 0.0, "Al": 0.0}, "threshold_shift_V": -0.739, "largest_force_left_eV_per_angstrom": 0.074, "dopants": {"Al": {"effective_coordination_number": 3.93, "oxygen_bond_angstrom": 1.764, "share_of_its_oxygens_on_Si": 0.12, "share_of_its_oxygens_on_Hf": 0.75}, "Sr": {"effective_coordination_number": 4.99, "oxygen_bond_angstrom": 2.505, "share_of_its_oxygens_on_Si": 0.6, "share_of_its_oxygens_on_Hf": 0.44}}, "Si_O_Si_bridges": 43, "oxygens_on_one_Si": 10, "O_O_bonds": 0}, "structure_from_the_learned_potentials": {"cell_angstrom": [10.5, 10.5, 29.0], "elements": "Si Si O O O Si O Si Si O O Si O O Si O O O O O O Si O O Si Si Si Si O O O Si O O O O Si O Si O O O O O Si O O O Si O O Si O Si O O Si O O O Si O Si O O O O O Si O Si O O O O Hf O Hf O Hf O O Hf O Hf Hf O O Hf O O O Hf O Hf O Hf O O O Hf O Hf O Hf Hf O Hf O O O O O O O O O O O O Hf O O O O Hf Hf O O Hf O O O Hf Hf Hf O Hf O O Hf O O O Sr O O Sr Al O Sr Sr O O O Sr Sr O O Al O", "tags": "01101100010001111011011010111101100111011111110010010011101000001100010021211111222212222112121221111122111221211121212122121212122221222111221111111111111111111", "positions_angstrom": [[5.265, 9.789, 6.269], [7.532, 5.791, 9.276], [1.915, 4.543, 13.316], [4.364, 3.748, 6.674], [8.628, 5.368, 10.394], [3.734, 9.463, 16.265], [2.082, 4.79, 7.324], [4.171, 7.804, 8.282], [0.012, 1.104, 6.996], [3.084, 9.525, 12.017], [4.382, 6.175, 8.002], [0.307, 8.926, 6.004], [2.952, 1.602, 7.479], [8.699, 1.544, 12.515], [8.865, 8.687, 11.371], [7.824, 3.919, 12.635], [5.984, 5.813, 12.535], [5.263, 8.869, 7.647], [9.97, 3.386, 11.255], [7.392, 10.235, 13.988], [6.665, 4.502, 8.795], [3.689, 8.125, 11.442], [1.797, 2.939, 9.204], [0.81, 10.486, 6.108], [7.511, 0.37, 12.537], [8.231, 9.89, 6.241], [1.6, 5.966, 12.633], [6.403, 7.083, 11.626], [1.841, 2.62, 16.404], [5.414, 3.418, 13.479], [0.596, 0.721, 8.494], [6.571, 4.6, 13.39], [5.22, 8.77, 16.25], [3.448, 6.298, 5.633], [4.139, 8.991, 5.343], [7.852, 7.564, 12.156], [2.659, 0.588, 11.71], [7.625, 2.576, 10.229], [2.056, 1.378, 8.812], [2.891, 6.853, 12.018], [9.217, 8.205, 9.847], [0.165, 2.09, 18.112], [6.468, 6.763, 10.042], [6.176, 1.234, 12.168], [10.158, 4.794, 10.398], [3.695, 1.732, 12.348], [1.498, 8.148, 5.213], [10.365, 4.466, 8.801], [8.472, 2.854, 11.582], [6.758, 9.815, 5.583], [2.825, 8.132, 7.424], [6.236, 3.196, 9.626], [8.307, 6.558, 8.094], [2.994, 7.885, 5.816], [3.832, 8.09, 9.825], [2.757, 0.67, 10.072], [5.123, 2.429, 12.176], [8.932, 0.849, 6.633], [0.882, 6.908, 13.721], [9.318, 9.075, 5.315], [3.603, 5.219, 6.894], [0.397, 2.699, 6.886], [4.455, 2.186, 7.281], [5.073, 0.924, 6.444], [5.291, 3.433, 10.925], [0.702, 5.693, 11.205], [5.297, 2.321, 8.68], [10.45, 8.149, 7.423], [1.056, 3.74, 7.994], [5.242, 8.145, 11.972], [9.045, 8.014, 8.252], [8.076, 9.159, 7.674], [2.112, 5.641, 23.727], [3.806, 9.939, 17.955], [9.107, 5.641, 23.723], [8.951, 8.44, 18.146], [7.409, 9.931, 18.03], [3.831, 5.942, 19.677], [10.38, 0.815, 15.336], [7.414, 0.692, 19.668], [9.1, 2.832, 23.783], [2.106, 0.39, 23.733], [0.358, 1.682, 23.361], [0.362, 0.429, 21.777], [9.106, 3.341, 18.438], [9.114, 9.52, 22.264], [9.112, 0.392, 23.735], [0.358, 3.155, 21.975], [3.859, 6.931, 23.359], [5.89, 3.171, 16.373], [5.621, 7.063, 19.934], [5.609, 8.081, 23.786], [7.297, 5.97, 19.646], [5.605, 0.39, 23.72], [2.102, 8.532, 18.446], [7.367, 0.424, 21.777], [2.11, 4.268, 22.256], [9.063, 4.561, 20.082], [2.082, 4.545, 20.117], [3.406, 0.168, 15.3], [5.547, 3.228, 18.432], [5.571, 9.769, 20.03], [9.105, 4.266, 22.257], [7.345, 5.677, 21.777], [0.347, 5.993, 19.677], [3.843, 0.714, 19.633], [1.332, 0.885, 12.488], [5.602, 4.271, 22.26], [2.112, 2.833, 23.784], [9.033, 7.045, 19.728], [2.109, 8.083, 23.785], [0.386, 7.496, 18.151], [2.137, 9.797, 20.102], [5.6, 1.765, 19.903], [7.364, 8.401, 21.974], [9.121, 1.839, 19.99], [5.604, 5.639, 23.738], [9.217, 9.781, 19.952], [3.847, 0.422, 21.772], [2.088, 1.84, 19.8], [5.61, 9.512, 22.256], [5.602, 2.831, 23.784], [2.078, 7.058, 19.941], [3.86, 8.397, 21.966], [7.414, 2.14, 18.223], [3.854, 1.682, 23.353], [2.139, 3.328, 18.364], [3.856, 3.145, 21.958], [5.624, 4.524, 20.077], [7.358, 6.93, 23.361], [0.362, 8.401, 21.964], [0.364, 5.678, 21.772], [7.352, 3.151, 21.965], [0.326, 0.692, 19.693], [0.362, 6.935, 23.355], [2.111, 9.519, 22.258], [3.864, 5.674, 21.775], [5.59, 8.51, 18.394], [3.888, 2.098, 18.082], [0.402, 4.701, 18.098], [7.355, 1.684, 23.355], [9.114, 8.081, 23.787], [3.797, 4.592, 18.139], [7.292, 4.722, 18.001], [8.039, 0.971, 15.966], [9.159, 8.159, 16.205], [7.778, 9.924, 11.258], [7.186, 7.966, 14.828], [0.829, 1.166, 16.699], [8.843, 3.456, 16.309], [0.421, 2.663, 13.678], [1.008, 9.409, 14.001], [3.858, 7.421, 18.263], [7.018, 5.214, 14.825], [7.213, 7.357, 17.996], [3.879, 2.474, 15.245], [0.481, 6.381, 15.949], [0.81, 10.233, 17.881], [2.414, 8.476, 16.324], [7.28, 4.223, 16.262], [10.064, 9.004, 12.286]]}, "structure_after_r2SCAN": {"cell_angstrom": [10.5, 10.5, 29.0], "elements": "Si Si O O O Si O Si Si O O Si O O Si O O O O O O Si O O Si Si Si Si O O O Si O O O O Si O Si O O O O O Si O O O Si O O Si O Si O O Si O O O Si O Si O O O O O Si O Si O O O O Hf O Hf O Hf O O Hf O Hf Hf O O Hf O O O Hf O Hf O Hf O O O Hf O Hf O Hf Hf O Hf O O O O O O O O O O O O Hf O O O O Hf Hf O O Hf O O O Hf Hf Hf O Hf O O Hf O O O Sr O O Sr Al O Sr Sr O O O Sr Sr O O Al O", "tags": "01101100010001111011011010111101100111011111110010010011101000001100010021211111222212222112121221111122111221211121212122121212122221222111221111111111111111111", "positions_angstrom": [[5.265, 9.789, 6.269], [7.541, 5.781, 9.275], [1.774, 4.653, 13.45], [4.364, 3.748, 6.674], [8.626, 5.342, 10.4], [3.989, 8.985, 16.046], [2.082, 4.79, 7.324], [4.171, 7.804, 8.282], [0.012, 1.104, 6.996], [3.091, 9.507, 11.971], [4.382, 6.175, 8.002], [0.307, 8.926, 6.004], [2.952, 1.602, 7.479], [8.706, 1.418, 12.444], [8.815, 8.718, 11.315], [7.815, 3.792, 12.567], [6.073, 5.786, 12.574], [5.263, 8.869, 7.647], [9.974, 3.32, 11.221], [7.368, 10.077, 13.881], [6.665, 4.502, 8.795], [3.689, 8.093, 11.434], [1.796, 2.937, 9.204], [0.81, 10.486, 6.108], [7.482, 0.279, 12.463], [8.231, 9.89, 6.241], [1.519, 5.977, 12.563], [6.414, 7.051, 11.624], [2.149, 2.211, 16.186], [5.391, 3.402, 13.454], [0.596, 0.721, 8.494], [6.615, 4.509, 13.365], [5.494, 8.342, 16.041], [3.448, 6.298, 5.633], [4.139, 8.991, 5.343], [7.878, 7.54, 12.102], [2.676, 0.572, 11.672], [7.64, 2.508, 10.168], [2.056, 1.378, 8.812], [2.856, 6.843, 12.014], [9.256, 8.196, 9.837], [0.487, 1.707, 17.928], [6.466, 6.739, 10.041], [6.175, 1.221, 12.18], [10.14, 4.736, 10.387], [3.712, 1.71, 12.317], [1.498, 8.148, 5.213], [10.365, 4.466, 8.801], [8.494, 2.738, 11.532], [6.758, 9.815, 5.583], [2.825, 8.132, 7.424], [6.263, 3.18, 9.606], [8.307, 6.558, 8.094], [2.994, 7.885, 5.816], [3.827, 8.074, 9.82], [2.789, 0.666, 10.043], [5.131, 2.422, 12.146], [8.932, 0.849, 6.633], [0.679, 6.96, 13.502], [9.318, 9.075, 5.315], [3.603, 5.219, 6.894], [0.397, 2.699, 6.886], [4.455, 2.186, 7.281], [5.073, 0.924, 6.444], [5.328, 3.432, 10.91], [0.736, 5.619, 11.126], [5.297, 2.321, 8.68], [10.45, 8.149, 7.423], [1.056, 3.74, 7.994], [5.229, 8.076, 11.975], [9.045, 8.014, 8.252], [8.076, 9.159, 7.674], [2.425, 5.216, 23.502], [4.079, 9.509, 17.718], [9.421, 5.216, 23.499], [9.257, 8.054, 17.953], [7.687, 9.54, 17.826], [4.15, 5.521, 19.46], [10.552, 0.547, 15.224], [7.729, 0.296, 19.457], [9.414, 2.406, 23.558], [2.42, -0.035, 23.508], [0.672, 1.257, 23.136], [0.676, 0.004, 21.553], [9.431, 2.961, 18.224], [9.427, 9.095, 22.039], [9.426, -0.033, 23.51], [0.671, 2.73, 21.75], [4.173, 6.505, 23.135], [6.27, 2.738, 16.164], [5.936, 6.658, 19.722], [5.922, 7.655, 23.562], [7.614, 5.575, 19.44], [5.918, -0.035, 23.495], [2.404, 8.102, 18.256], [7.68, -0.002, 21.552], [2.424, 3.843, 22.031], [9.383, 4.152, 19.866], [2.403, 4.127, 19.892], [3.594, -0.336, 15.071], [5.871, 2.817, 18.227], [5.856, 9.355, 19.805], [9.418, 3.841, 22.033], [7.659, 5.252, 21.553], [0.653, 5.585, 19.456], [4.158, 0.289, 19.404], [1.35, 0.876, 12.439], [5.916, 3.845, 22.035], [2.425, 2.408, 23.559], [9.34, 6.64, 19.542], [2.423, 7.658, 23.561], [0.679, 7.09, 17.958], [2.451, 9.383, 19.891], [5.909, 1.356, 19.685], [7.677, 7.976, 21.75], [9.442, 1.438, 19.782], [5.918, 5.213, 23.513], [9.537, 9.379, 19.723], [4.161, -0.004, 21.547], [2.418, 1.432, 19.58], [5.923, 9.087, 22.032], [5.915, 2.406, 23.559], [2.39, 6.638, 19.739], [4.174, 7.972, 21.742], [7.743, 1.755, 18.036], [4.168, 1.256, 23.129], [2.458, 2.921, 18.154], [4.17, 2.72, 21.734], [5.937, 4.112, 19.862], [7.672, 6.505, 23.137], [0.676, 7.976, 21.74], [0.677, 5.253, 21.548], [7.665, 2.726, 21.74], [0.646, 0.292, 19.483], [0.676, 6.509, 23.131], [2.424, 9.094, 22.033], [4.177, 5.249, 21.551], [5.899, 8.092, 18.174], [4.22, 1.669, 17.841], [0.726, 4.294, 17.881], [7.668, 1.259, 23.131], [9.428, 7.656, 23.562], [4.123, 4.17, 17.918], [7.608, 4.32, 17.811], [8.242, 0.657, 15.814], [9.499, 7.914, 16.028], [7.643, 9.87, 11.131], [7.532, 7.718, 14.691], [1.112, 0.787, 16.521], [9.16, 3.136, 16.064], [0.461, 2.577, 13.784], [1.084, 9.297, 13.842], [4.166, 7.0, 18.069], [7.18, 5.018, 14.792], [7.532, 6.955, 17.776], [4.242, 1.904, 15.173], [0.919, 6.099, 15.662], [1.151, 9.849, 17.664], [2.703, 7.963, 16.132], [7.587, 3.886, 16.073], [9.927, 9.195, 12.264]]}, "run_times": ["melt and quench of 2 cells with the learned potential PET-MAD, 64 runs (161 atoms): 2,512 to 5,317 s each on 4 vCPUs (AMD EPYC, Intel Xeon).", "r²SCAN relaxation, 128 runs (161 atoms): 124 to 1,238 s each on 16 vCPUs (AMD EPYC, Intel Xeon).", "HSE06 single point, 4 runs (161 atoms): 548 to 778 s each on 16 vCPUs (AMD EPYC, Intel Xeon)."]}